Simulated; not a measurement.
{"material": "amorphous Ge₃₇In₁₂Te₅₁", "family": "selector and phase-change alloys", "design": {"base": "Te", "second": "In", "second_percent": 12, "third": "Ge", "third_percent": 37, "fourth": null, "fourth_percent": 0}, "nominal_atomic_percent": {"Ge": 37.0, "In": 12.0, "Te": 51.0}, "method": "One cell of this glass, which learned potentials quenched from the melt and DFT then relaxed. One cell's values scatter about the glass's. The melts were cooled under a load, which was chosen to bring six trial glasses near their measured densities. So fast a quench leaves more disorder than a real glass has, and the composition may really crystallise or unmix. The cells were relaxed in r²SCAN+rVV10 at one k-point, without spin, first by VASP and then more tightly by our DFT code, which moved this cell's atoms by up to 0.04 Å. The density, the neighbours, the spectrum and HSE06's levels are our DFT code's, of the cells as it left them. The moduli, the formation energy and any dielectric constant are VASP's, of the cells as VASP had left them. A cell counts as relaxed if no force is over 0.15 eV/Å. A learned potential proposes how the ions follow a strain or a field, and directions in which it slides are pinned. That can leave one cell's modulus a fifth too high. The moduli are Voigt's averages, an upper bound. Neighbours are counted within 0.4 Å of the sum of their covalent radii but not across four-membered rings, and their means are over the atoms. The mean bond length averages each kind of bond's median. The formation energy is from the elements' crystals and molecules, whose runs had their own cutoff and k-meshes, with no correction. The electrons' responses are plain r²SCAN's. The spectrum is our DFT code's, of independent electrons on a 2×2×2 mesh, with the empty bands raised by HSE06's shift. Tauc's line is fitted where α is 100,000 to 400,000 per cm. The index is at 1550 nm, from that spectrum alone. The index leaves out the defects' absorption, below the Tauc gap or under 0.25 eV in r²SCAN. A nearly gapless cell's index can be a fifth from the others'. In plain r²SCAN this cell's gap is 0.27 eV at Γ, but 0.09 eV on the spectrum's mesh, so a gap at Γ overstates its band gap.", "check_against_measurements": {"summary": "Against measurements on chalcogenide films and glasses, this method's mean error, and its root-mean-square error in a change, were: density 3% low and 4% (32 cases, and 1 with no value); Young's modulus 14% low and 20% (32 cases); index 7% high and 11% (18 cases); dielectric constant κ 4% high and 24% (8 cases, and 2 with no value); Tauc gap 22% low and 29% (27 cases). Over amorphous materials of all sorts, they were 1% high and 2% for 50 bond lengths, and 1% high and 13% for 53 coordination numbers. Between like materials the Tauc gap did no better than predicting no change. There were too few cases to judge dielectric constant κ. No formation energy or thermal conductivity was compared. The check didn't have our DFT code's relaxation, spectra and levels, so the errors with those are untested.", "properties": {"density": {"bar": "met", "least_change_taken_as_resolved": "10%"}, "Young's modulus": {"bar": "missed, with an error in a change of 20%, against a bar of 13% and 44% for predicting no change", "least_change_taken_as_resolved": "22%"}, "refractive index": {"bar": "missed, with an error in a change of 11%, against a bar of 3.5% and 22% for predicting no change", "least_change_taken_as_resolved": "13%"}, "mean bond length": {"bar": "missed, with an error in a change of 2.7% among films, against a bar of 2% and 22% for predicting no change", "least_change_taken_as_resolved": "4%"}, "mean coordination number": {"bar": "missed, with an error in a change of 13% (15% among films), against a bar of 10% and 69% for predicting no change", "least_change_taken_as_resolved": "17%"}}, "failed": {"Tauc gap, between like materials": "an error in a change of 29%, against a bar of 9% and 24% for predicting no change"}}, "atoms_in_the_cell": {"Ge": 37, "In": 12, "Te": 51}, "density_g_per_cm3": 5.724, "youngs_modulus_gpa": null, "mean_coordination": 3.2, "mean_bond_length_angstrom": 2.764, "formation_energy_ev_per_atom": -0.032, "refractive_index": 4.714, "bulk_modulus_gpa": null, "shear_modulus_gpa": null, "hse06_gap_between_levels_at_gamma_ev": 0.376, "failures": ["It gave no response to a field. The electrons didn't reach self-consistency."], "structure_from_the_learned_potential": {"cubic_cell_side_angstrom": 14.542, "positions_angstrom": {"Ge": [[2.316, 14.243, 8.245], [6.472, 8.625, 12.528], [8.792, 3.605, 9.061], [4.583, 6.749, 13.79], [13.914, 10.007, 11.684], [9.508, 12.795, 11.379], [11.995, 12.174, 1.49], [0.318, 5.961, 3.291], [12.737, 9.409, 8.084], [12.249, 3.163, 3.177], [14.471, 9.225, 14.358], [1.081, 7.381, 1.297], [14.318, 3.328, 12.989], [8.027, 5.579, 7.707], [5.009, 12.565, 11.191], [4.889, 14.308, 3.272], [8.285, 6.877, 12.04], [6.85, 7.357, 4.738], [4.886, 0.04, 5.768], [10.824, 0.622, 14.502], [12.99, 11.485, 6.81], [0.12, 8.794, 9.554], [4.569, 3.147, 1.228], [5.153, 2.496, 12.649], [8.775, 8.064, 8.158], [11.633, 14.174, 4.437], [0.195, 13.441, 13.607], [5.247, 6.543, 2.897], [11.037, 13.043, 6.714], [1.552, 3.182, 11.128], [3.944, 10.379, 10.396], [11.048, 9.045, 13.193], [0.771, 12.419, 7.114], [3.923, 6.791, 7.569], [1.168, 2.007, 4.56], [3.554, 14.444, 10.466], [7.705, 11.786, 4.079]], "In": [[11.165, 4.082, 11.555], [6.493, 3.386, 4.801], [11.427, 5.353, 0.549], [12.632, 2.104, 7.506], [7.765, 0.933, 8.991], [0.736, 13.156, 2.689], [7.697, 12.793, 14.393], [10.379, 9.688, 5.097], [3.212, 6.885, 10.178], [13.073, 13.605, 10.463], [1.546, 5.948, 6.788], [2.697, 9.286, 4.569]], "Te": [[0.201, 1.429, 9.473], [14.287, 3.982, 5.88], [5.02, 12.286, 13.782], [7.299, 12.649, 9.803], [2.8, 0.577, 2.055], [8.333, 4.19, 11.73], [0.439, 6.175, 9.502], [11.363, 4.349, 8.776], [13.291, 0.48, 1.853], [4.865, 5.093, 11.686], [12.28, 1.627, 12.39], [11.75, 10.834, 10.072], [2.732, 8.876, 12.182], [0.998, 12.201, 11.276], [10.131, 3.017, 1.35], [1.349, 11.418, 0.513], [5.188, 1.901, 9.924], [6.075, 8.86, 9.901], [5.531, 4.736, 7.511], [14.058, 0.094, 5.751], [8.834, 5.019, 5.219], [7.325, 0.887, 6.112], [0.283, 2.993, 0.98], [4.986, 8.839, 6.197], [12.786, 10.914, 4.26], [10.782, 0.097, 8.835], [2.683, 1.222, 12.666], [2.116, 5.497, 14.32], [6.388, 5.27, 0.853], [9.396, 7.227, 14.427], [8.548, 0.473, 12.818], [3.075, 1.821, 6.579], [10.702, 2.079, 5.204], [6.608, 1.572, 2.328], [5.361, 11.834, 2.689], [3.907, 4.372, 3.722], [4.591, 12.658, 7.451], [13.069, 5.74, 12.844], [8.729, 10.53, 12.884], [12.155, 12.538, 13.308], [3.483, 8.443, 1.948], [10.183, 7.572, 10.414], [8.274, 9.205, 3.243], [9.401, 13.003, 2.128], [9.127, 11.308, 7.064], [11.219, 7.576, 6.804], [12.134, 9.404, 1.154], [2.206, 12.089, 4.864], [12.164, 6.026, 3.172], [0.307, 7.962, 5.182], [2.171, 9.99, 8.316]]}}, "structure_relaxed_by_dft": {"cubic_cell_side_angstrom": 14.529, "positions_angstrom": {"Ge": [[2.136, 14.483, 8.173], [6.3, 8.542, 12.721], [8.836, 3.6, 8.81], [4.73, 6.534, 13.554], [13.855, 9.88, 11.763], [9.518, 12.669, 11.359], [11.637, 12.324, 1.547], [0.322, 5.854, 3.201], [12.741, 9.352, 8.009], [12.233, 3.178, 3.17], [0.038, 9.244, 14.428], [1.194, 7.434, 1.306], [14.4, 3.433, 13.096], [7.927, 5.678, 7.646], [5.018, 12.508, 11.151], [4.838, 14.274, 3.281], [8.158, 6.839, 12.083], [7.0, 7.678, 4.355], [5.035, 14.442, 5.77], [10.804, 0.826, 14.41], [13.175, 11.504, 6.838], [0.052, 8.704, 9.591], [4.139, 3.202, 1.393], [5.359, 2.244, 12.486], [8.644, 8.173, 8.138], [11.545, 14.337, 4.555], [0.098, 13.508, 13.839], [5.268, 6.632, 2.756], [11.189, 13.072, 6.799], [1.739, 3.114, 11.222], [3.916, 10.321, 10.446], [11.076, 8.89, 13.289], [1.026, 12.169, 7.447], [3.769, 6.589, 7.592], [1.217, 2.014, 4.413], [3.511, 14.296, 10.338], [7.915, 11.979, 3.941]], "In": [[11.155, 4.27, 11.457], [5.895, 3.325, 5.035], [11.533, 5.434, 0.581], [12.619, 2.114, 7.477], [7.917, 0.723, 8.962], [0.572, 12.954, 3.119], [7.706, 12.86, 14.424], [10.392, 9.764, 5.036], [3.24, 6.938, 10.205], [13.222, 13.373, 10.387], [1.326, 5.966, 6.82], [2.863, 9.217, 4.591]], "Te": [[0.27, 1.371, 9.503], [14.254, 3.972, 5.809], [5.045, 12.287, 13.75], [7.261, 12.399, 9.768], [2.614, 0.388, 2.164], [8.278, 4.184, 11.554], [0.402, 6.091, 9.569], [11.397, 4.44, 8.677], [13.16, 0.087, 1.741], [4.645, 4.782, 11.583], [12.334, 1.823, 12.311], [11.747, 10.658, 10.071], [2.683, 8.865, 12.28], [1.02, 11.978, 11.402], [10.118, 3.123, 1.354], [1.324, 11.457, 0.671], [5.282, 1.674, 9.806], [5.951, 8.612, 10.058], [5.48, 4.66, 7.762], [14.108, 0.128, 5.691], [8.196, 5.266, 4.956], [7.424, 0.894, 6.077], [0.135, 3.4, 1.178], [5.05, 8.455, 6.234], [12.738, 11.14, 4.24], [10.886, 0.109, 8.962], [2.801, 1.034, 12.625], [2.286, 5.632, 14.254], [6.234, 5.096, 0.8], [9.322, 7.13, 14.457], [8.556, 0.43, 12.627], [3.362, 1.924, 6.275], [10.619, 2.26, 5.304], [6.306, 1.758, 2.339], [5.526, 11.852, 2.644], [3.646, 4.81, 3.71], [4.893, 12.325, 7.22], [13.123, 5.852, 12.811], [8.868, 10.599, 13.063], [12.168, 12.475, 13.291], [3.592, 8.591, 1.873], [10.019, 7.602, 10.411], [8.782, 9.65, 2.772], [9.25, 13.696, 2.123], [9.174, 11.416, 7.016], [11.071, 7.607, 6.72], [12.283, 9.148, 1.131], [2.455, 12.006, 5.126], [12.099, 5.965, 3.28], [0.386, 8.026, 5.102], [2.21, 9.787, 8.342]]}}, "structure_as_vasp_had_left_it": {"cubic_cell_side_angstrom": 14.548, "positions_angstrom": {"Ge": [[2.127, 14.516, 8.184], [6.303, 8.562, 12.746], [8.845, 3.604, 8.825], [4.733, 6.538, 13.569], [13.85, 9.914, 11.788], [9.528, 12.673, 11.362], [11.664, 12.342, 1.554], [0.319, 5.862, 3.207], [12.764, 9.367, 8.022], [12.248, 3.195, 3.179], [0.04, 9.263, 14.444], [1.188, 7.448, 1.31], [14.427, 3.449, 13.128], [7.939, 5.686, 7.659], [5.018, 12.519, 11.153], [4.852, 14.293, 3.281], [8.166, 6.852, 12.108], [7.0, 7.671, 4.339], [5.052, 14.452, 5.775], [10.818, 0.825, 14.433], [13.193, 11.523, 6.848], [0.052, 8.72, 9.619], [4.132, 3.182, 1.398], [5.392, 2.232, 12.498], [8.657, 8.186, 8.157], [11.558, 14.358, 4.545], [0.11, 13.526, 13.85], [5.258, 6.622, 2.753], [11.202, 13.091, 6.798], [1.759, 3.131, 11.259], [3.917, 10.329, 10.456], [11.094, 8.891, 13.303], [1.03, 12.187, 7.461], [3.781, 6.598, 7.59], [1.226, 2.012, 4.418], [3.507, 14.315, 10.352], [7.922, 11.991, 3.951]], "In": [[11.164, 4.289, 11.478], [5.91, 3.322, 5.046], [11.57, 5.441, 0.589], [12.632, 2.113, 7.48], [7.928, 0.719, 8.983], [0.566, 12.975, 3.134], [7.715, 12.876, 14.443], [10.409, 9.767, 5.044], [3.247, 6.951, 10.212], [13.233, 13.425, 10.422], [1.323, 5.982, 6.824], [2.877, 9.231, 4.596]], "Te": [[0.274, 1.395, 9.513], [14.271, 3.974, 5.807], [5.049, 12.285, 13.755], [7.263, 12.403, 9.765], [2.625, 0.398, 2.166], [8.272, 4.193, 11.569], [0.4, 6.098, 9.583], [11.409, 4.446, 8.687], [13.172, 0.105, 1.739], [4.628, 4.771, 11.603], [12.356, 1.833, 12.337], [11.754, 10.68, 10.078], [2.679, 8.883, 12.299], [1.023, 11.999, 11.41], [10.132, 3.129, 1.357], [1.333, 11.475, 0.676], [5.284, 1.674, 9.814], [5.957, 8.617, 10.076], [5.489, 4.662, 7.776], [14.128, 0.123, 5.698], [8.211, 5.274, 4.963], [7.444, 0.883, 6.086], [0.117, 3.421, 1.206], [5.081, 8.464, 6.236], [12.76, 11.155, 4.242], [10.894, 0.11, 8.968], [2.814, 1.033, 12.652], [2.281, 5.65, 14.268], [6.238, 5.095, 0.796], [9.34, 7.134, 14.483], [8.56, 0.426, 12.627], [3.372, 1.911, 6.292], [10.622, 2.261, 5.305], [6.321, 1.763, 2.338], [5.536, 11.871, 2.627], [3.635, 4.8, 3.717], [4.917, 12.317, 7.212], [13.153, 5.874, 12.821], [8.879, 10.603, 13.074], [12.186, 12.491, 13.308], [3.596, 8.597, 1.869], [10.034, 7.608, 10.433], [8.787, 9.658, 2.775], [9.269, 13.711, 2.132], [9.181, 11.432, 7.021], [11.092, 7.611, 6.742], [12.3, 9.166, 1.132], [2.475, 12.028, 5.142], [12.11, 5.987, 3.302], [0.384, 8.055, 5.11], [2.215, 9.791, 8.352]]}}, "notes_on_the_results": {"why_null": "Values of youngs_modulus_gpa, bulk_modulus_gpa and shear_modulus_gpa that aren't known to be sound are left out."}, "run_times": ["melt and quench on a learned NEP in LAMMPS, and an anneal on PET-MAD-S 1.6, 6 runs (100 atoms): 840 to 1,430 s each on 4 vCPUs (AMD EPYC, Intel Xeon).", "r²SCAN+rVV10 relaxation in our DFT code, 6 runs (100 atoms): 76 to 241 s each on 8 vCPUs (AMD EPYC).", "r²SCAN optical spectrum and HSE06 levels in our DFT code, 6 runs (100 atoms): 110 to 265 s each on 16 vCPUs (AMD EPYC, Intel Xeon)."]}